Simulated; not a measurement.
{"step": "Cu(dmap)2* → Cu(dmap)* + dmap*", "covered_by": "Al*, 29 in the cell, or 15.9 a nm²", "abbreviations": {"dmap": "1-dimethylamino-2-propoxide, C5H12NO"}, "face": "θ-CuAl₂(001)", "about": "Part of a network of reactions for the thermal atomic layer deposition of CuAl2 on itself. The slab was cut from the crystal at rev-vdW-DF2's lattice (a = 6.044, c = 4.870 Å), and is 7.1 Å thick, with its lowest 55% of atoms held and Al outermost. In rev-vdW-DF2 it had the lowest surface energy of 29 endings of 9 low-index faces that aren't polar, each in its smallest cell, at chemical potentials midway between those of the film's equilibria with its two neighbouring solids. In rev-vdW-DF2's tests of this slab with Cl, CO and an adatom, a finer k-mesh than the energies' moved an energy of adsorption by up to 0.07 eV (5.8%), a wider cell (where the site was the same) by 0.02 eV (1.8%), and more held layers by 0.10 eV (8.0%), where the percentages are of those energies' mean size. The film is taken to be this form of the crystal, though it may grow in another, or be amorphous.", "method": "Plane-wave PAW DFT in our DFT code. rev-vdW-DF2 made the structures and vibrations, from starts that learned potentials proposed, and r²SCAN+rVV10, optB88-vdW and RPBE are single points on those structures. optB88-vdW is close kin to rev-vdW-DF2, so their agreement shows little. RPBE has no dispersion, so it binds large fragments too weakly, to the slab and to each other. A star marks what is adsorbed. Energies are electronic, with no zero-point energy unless they say so. PET-MAD ran with D3 dispersion. The slab is Al80Cu30, with its lowest 60 atoms held, in a cell of 1.83 nm² by 30 Å, with a dipole correction. Its k-mesh is 2×2 shifted for structures and 3×3 for energies, which are extrapolated from a Gaussian smearing of 0.2 eV. Each energy had a search for lower electronic states. rev-vdW-DF2's also tested for a magnet, and the other methods have spin only where it found one. In a bond or a structure the slab's atoms are marked (s) and the layer's (l), and z is from the slab's highest atom under the layer alone. Atoms count as bonded within 1.22 times the sum of their covalent radii plus 0.1 Å, and hollows of different stacking aren't told apart. Wavenumbers are with the slab held still, so by the reduced mass the stretch of a bond to one of its atoms is too low, by up to about half where that atom is much the lighter. The layer is held still too, so the stretch of a heavy atom's bond to one of its light atoms can be several times too low. The layer serves as the surface. Its atoms stay near their places in the lowest arrangement found in which all touch the slab, and none of the slab's moves by over about 1.8 Å. Each energy is taken against that layer alone. Whatever the equation names is added to the whole layer. Whether such a layer would form, or last at a process's temperature, isn't tested here. Each reactant and product is at its lowest found, in a cell of its own with the whole layer.", "the_layer_alone_in_rev-vdW-DF2": {"copies_by_their_bonds": {"Al to 4 Al and 1 Cu": 9, "Al to 2 Al": 7, "Al to 1 Al": 7, "no bond to the slab": 3, "Al to 3 Al": 2, "Al to 3 Al and 1 Cu": 1}, "contacts_of_bonding_length_between_copies": {"Al–Al": 73}}, "search": "The learned potential PET-MAD began 32 scans, and refined the lowest. DFT tried 3 of its lowest paths, and a lower one may exist. Moves between sites are taken to be faster than the step.", "known_errors": ["Against 15 barriers of small molecules on Ru, Rh, Ir and NiAl, derived from measurements (three are those of functionals that match molecular beams, one of them RPBE), the mean absolute error was 0.41 eV (46% of the mean size) in rev-vdW-DF2, 0.50 (55%) in r²SCAN+rVV10, 0.35 (39%) in optB88-vdW and 0.16 (18%) in RPBE. On average rev-vdW-DF2 put the 7 from the gas 0.56 eV (77%) too low, the 5 splittings on the surface 0.29 eV (31%) too low and the 3 recombinations 0.28 eV (22%) too high. In rev-vdW-DF2, 29 differences between them of over 0.2 eV (0.87 on average) were 58% off, and 86% had the right sign. So rev-vdW-DF2 missed our pass mark (0.2 eV and 25%, with differences under 50% off and 85% right in sign). RPBE met it. Trends between faces are barely tested. No measured case had a halogen, a precursor or a large ligand, or was on Mo or a silicide.", "In all 26 whole reactions that were checked against tabulated enthalpies (of metal halides, carbonyls and RuO₄), all four methods put the way from the gaseous precursor to the film too far uphill, by a mean 1.6 to 1.9 eV a molecule (47% to 57% of the mean size). Their spread doesn't show this error, and how it's shared among the steps is unknown.", "That check is of clean faces. Among spectators only two values were checked, water's binding among O on Ru and CO's barrier to burning among O on Rh (with 0.44 of a layer, against the measured 0.5), and the mean absolute error was 0.18 eV (20% of the mean size) in rev-vdW-DF2, 0.33 (37%) in r²SCAN+rVV10, 0.18 (21%) in optB88-vdW and 0.27 (30%) in RPBE. These are too few for a pass.", "A lower arrangement may exist. A fragment that is no step's reactant has seldom had such a start.", "Of 161 random states and tops on covered faces, a search twice as long from another seed found one lower by over 0.1 eV for 29 (18%), by 1.12 eV at most, and only a higher one for 25. It found one for 1 of the 2 that had none.", "In 14 random cases with no spin in the narrower cells, VASP's r²SCAN+rVV10 gave the saddles' heights over their two ends within 0.008 eV of this program's on average (1.0% of their mean size), and 0.04 eV at worst."], "outcome": "The top is a saddle that was converged on DFT's forces, with a negative curvature along its mode. DFT relaxations from its two sides gave the structures before and after it. Those could stop at 0.05 eV/Å, so either may be a shelf and no true minimum.", "top_above_the_reactants_eV": {"covered": {"rev-vdW-DF2": 0.04, "r²SCAN+rVV10": 0.03, "optB88-vdW": 0.12, "RPBE": 0.29, "range": "0.26 eV, 217% of their mean size (0.09 eV without RPBE)"}, "clean": {"rev-vdW-DF2": 0.18, "r²SCAN+rVV10": 0.24, "optB88-vdW": 0.15, "RPBE": 0.06}}, "top_above_the_free_molecule_eV": {"covered": {"rev-vdW-DF2": -4.28, "r²SCAN+rVV10": -4.41, "optB88-vdW": -4.49, "RPBE": -2.33, "range": "2.16 eV, 56% of their mean size (0.21 eV without RPBE)", "signs": "agree"}, "clean": {"rev-vdW-DF2": -4.66, "r²SCAN+rVV10": -4.82, "optB88-vdW": -4.87, "RPBE": -2.59}}, "rise_of_the_top_from_the_clean_face_eV": {"rev-vdW-DF2": 0.38, "r²SCAN+rVV10": 0.41, "optB88-vdW": 0.38, "RPBE": 0.26, "range": "0.15 eV, 42% of their mean size (0.03 eV without RPBE)", "signs": "agree"}, "rates": {"about": "By transition-state theory, at kT/h over the highest in free energy of the top and the two sides, with no tunnelling, diffusion or count of equivalent paths. Where two fragments meet, a constant is per site, and is to be multiplied by both coverages. The adsorbate's atoms vibrate harmonically on a rigid slab, with imaginary modes and those under 50 cm⁻¹ raised to that, which understates the entropy of what is loosely bound. They leave out the layer's own vibrations and the entropy of its arrangements. The products apart have no energy here, so no rise to them is counted.", "°C": [200, 300, 400], "forward": {"rev-vdW-DF2_zero_point_change_to_the_top_eV": 0.02, "rev-vdW-DF2_prefactor_over_the_top_at_300_°C_per_s": "2.0e+11", "log10_rate_constant_per_s": {"rev-vdW-DF2": [10.7, 10.8, 10.9], "r²SCAN+rVV10": [10.9, 10.9, 11.0], "optB88-vdW": [9.9, 10.1, 10.3], "RPBE": [8.0, 8.6, 9.0], "range": [2.9, 2.3, 2.0], "range_without_RPBE": [1.0, 0.8, 0.7]}}, "from_the_gas": {"about": "Of an ideal gas that is trapped at every collision, and then either leaves or takes this step, on 15 sites a nm².", "collisions_per_site_and_s_at_10_Pa": [4900.0, 4500.0, 4100.0], "log10_chance_per_collision": {"rev-vdW-DF2": [0.0, 0.0, 0.0], "r²SCAN+rVV10": [0.0, 0.0, 0.0], "optB88-vdW": [0.0, 0.0, 0.0], "RPBE": [0.0, 0.0, 0.0], "range": [0.0, 0.0, 0.0], "range_without_RPBE": [0.0, 0.0, 0.0]}}}, "in_rev-vdW-DF2": {"apart": {"Cu(dmap)2*": "Cu to 4 Al; O to 1 Al (×2)"}, "along_the_path": {"before": {"eV_against_the_top_on_the_structures_mesh": -0.01, "parting_Cu1–N12_Å": 2.33, "bonded": "Cu to 3 Al; O to 1 Al; O to 2 Al"}, "top": {"eV_against_the_top_on_the_structures_mesh": 0.0, "parting_Cu1–N12_Å": 2.73, "bonded": "Cu to 3 Al; O to 1 Al; O to 2 Al"}, "after": {"eV_against_the_top_on_the_structures_mesh": -0.61, "parting_Cu1–N12_Å": 5.4, "bonded": "Cu to 5 Al; O to 1 Al; O to 2 Al"}}, "at_the_top": {"bonds_to_the_slab_Å": {"Cu1–Al(l)": [2.49, 2.52, 2.59], "O8–Al(l)": [1.79], "O27–Al(l)": [1.88, 1.93]}, "own_bonds_Å": {"C2–C6": 1.52, "C6–O8": 1.43, "C6–C9": 1.53, "C9–N12": 1.47, "N12–C13": 1.47, "N12–C17": 1.47, "C21–C25": 1.52, "C25–O27": 1.46, "C25–C28": 1.53, "Cu1–N31": 2.17, "C28–N31": 1.49, "N31–C32": 1.48, "N31–C36": 1.47}, "bader_charge_e": "not given, as its basins were doubtful", "work_function_eV": {"the_layer_alone": 4.29, "with_it": 3.27}, "wavenumbers_cm-1": "14i 49 50 61 64 70 89 109 115 126 138 146 152 164 179 193 197 200 228 232 243 257 269 275 283 310 327 354 368 410 418 436 455 462 471 517 524 552 566 827 827 831 855 899 902 907 928 990 1004 1013 1020 1035 1046 1068 1076 1077 1081 1108 1117 1138 1141 1164 1175 1224 1239 1260 1261 1285 1293 1312 1328 1345 1354 1356 1362 1380 1381 1403 1408 1417 1420 1423 1424 1426 1429 1431 1435 1435 1441 1443 1447 1454 1470 2813 2824 2834 2853 2873 2884 2889 2900 2922 2926 2935 2954 2966 2966 2967 2993 3001 3004 3005 3010 3020 3027 3044 3074", "structure_Å": "Cu1 0.00 0.00 4.20; C2 2.57 2.82 6.77; H3 2.35 3.71 7.38; H4 3.43 3.05 6.11; H5 2.87 1.99 7.43; C6 1.37 2.42 5.92; H7 1.12 3.27 5.25; O8 1.70 1.27 5.13; C9 0.15 2.13 6.80; H10 -0.07 3.04 7.40; H11 0.42 1.33 7.51; N12 -1.04 1.71 6.06; C13 -1.61 2.83 5.31; H14 -0.90 3.22 4.57; H15 -2.51 2.49 4.76; H16 -1.91 3.66 5.98; C17 -2.08 1.23 6.98; H18 -2.91 0.80 6.40; H19 -1.68 0.46 7.65; H20 -2.48 2.05 7.61; C21 -2.81 -3.79 5.20; H22 -2.52 -4.66 4.58; H23 -2.67 -4.06 6.26; H24 -3.88 -3.60 5.03; C25 -1.97 -2.58 4.85; H26 -2.25 -1.73 5.50; O27 -2.26 -2.15 3.49; C28 -0.47 -2.88 5.01; H29 -0.34 -3.72 5.72; H30 -0.07 -3.22 4.04; N31 0.33 -1.72 5.48; C32 1.78 -2.03 5.35; H33 2.03 -2.96 5.91; H34 2.03 -2.18 4.29; H35 2.36 -1.19 5.74; C36 0.07 -1.52 6.91; H37 0.38 -2.41 7.49; H38 -1.00 -1.35 7.09; H39 0.64 -0.65 7.27; Al(l) -1.11 -1.24 2.31; Al(l) -0.44 1.49 2.25; Al(l) 2.05 1.35 3.37; Al(l) -3.94 -1.69 2.64"}}, "notes": ["Cu(dmap)2* is bound differently on the clean face (Cu to 4 Al and 1 Cu; O to 1 Al; N to 1 Al; O to 2 Al), so the two faces' values are of unlike states.", "On the clean face, the Cu–O distance is already 2.28 Å in the minimum before the saddle, which is past what counts as a bond. "], "doubts": ["Some of these results are doubtful; see the notes after them."], "notes_on_the_results": {"doubts": ["In rev-vdW-DF2 1 of 4 starts of Cu(dmap)2* didn't stay as they were. The lowest of those moved an atom of the surface by 1.7 Å, 0.04 eV above the given state.", "Cu(dmap)2* on the clean face is 0.27 eV higher in rev-vdW-DF2 in the lowest pose found with no bond past the usual limit.", "The top moves an atom of the slab or the layer by 1.2 Å, so it doesn't simply lie on the face as that was cut."]}, "run_times": ["a search for a fragment's layers with the learned potential PET-MAD (140 atoms): 4,751 s on 16 vCPUs (AMD EPYC).", "anneals by molecular dynamics, and relaxations with a learned potential, and not DFT (139 atoms): 157 s on one shared H100.", "relaxations with a learned potential, and not DFT (139 atoms): 3 s on one shared H100.", "rev-vdW-DF2 relaxation of a slab in our DFT code, 5 runs (139 atoms): 76 to 296 s each on 16 vCPUs (AMD EPYC, Intel Xeon).", "rev-vdW-DF2 single point on a slab in our DFT code, with a search for lower electronic states, 2 runs (139 atoms): 48 to 547 s each on 16 vCPUs (AMD EPYC, Intel Xeon).", "a search for a fragment's poses with the learned potential PET-MAD (178 atoms): 3,644 s on 16 vCPUs (AMD EPYC).", "a search for a step's saddles with the learned potential PET-MAD, 2 runs (178 atoms): 2,418 to 2,765 s each on 16 vCPUs (AMD EPYC, Intel Xeon).", "rev-vdW-DF2 search for a saddle and its ends in our DFT code, with the learned potential PET-MAD choosing the steps (178 atoms): 4,121 s on 16 vCPUs (Intel Xeon).", "a run of our DFT code that needed more memory, 2 runs (139 to 178 atoms): 277 to 433 s each on 16 vCPUs (AMD EPYC, Intel Xeon).", "rev-vdW-DF2 single point on a slab in our DFT code, with a search for lower electronic states, 2 runs (139 to 178 atoms): 211 to 461 s each on 32 vCPUs (Intel Xeon).", "r²SCAN+rVV10 single point on a slab in our DFT code, with a search for lower electronic states, 2 runs (139 to 178 atoms): 388 to 759 s each on 16 vCPUs (Intel Xeon).", "optB88-vdW single point on a slab in our DFT code, with a search for lower electronic states, 2 runs (139 to 178 atoms): 80 to 150 s each on 16 vCPUs (AMD EPYC, Intel Xeon).", "RPBE single point on a slab in our DFT code, with a search for lower electronic states, 2 runs (139 to 178 atoms): 186 to 264 s each on 16 vCPUs (Intel Xeon).", "rev-vdW-DF2 force constants of an adsorbate by finite differences in our DFT code, 7 runs (178 atoms): 1,180 to 1,875 s each on 16 vCPUs (AMD EPYC, Intel Xeon)."]}